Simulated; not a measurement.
{"formula": "Sr7YbIr2O12", "space_group": "R32", "property": "Bader charges", "method": {"name": "r²SCAN, with Bader's analysis of the density", "program": "our DFT code", "known_error": "In our tests on over 100 crystals, our DFT code's and VASP's mean charges of an element differed by 0.01 e in the median, and by about 0.3 e at most, in perchlorates, where our DFT code's match a calculation with all the electrons."}, "notes": ["Sites are numbered by element in the order of the structure's list, and are given only where an element's atoms differ by 0.05 e or more.", "A Bader charge is not an oxidation state: in a salt it's usually smaller, and in an alloy it also counts how the atoms share the space.", "Our own script averages the atoms' charges, and gives any maximum of the density on a bond between two like atoms of a non-metal or metalloid to those atoms.", "Electrons between the atoms, as in an electride, count as an atom's unless the density has a maximum there.", "The values leave out spin–orbit coupling.", "The remaining notes are on the crystal's structure and ground state.", "r²SCAN binds trivalent Yb too weakly, by about 0.6 eV for each Yb atom beyond its usual error, and divalent YbCl₂ by 0.4, in our tests against measurement. It also puts Yb's filled 4f levels too high, which narrows the gap of a compound of divalent Yb or closes it.", "r²SCAN can give a metal moments that are too large, or that the real one lacks, and can choose the wrong order."], "caution": "The crystal's structure or ground state is in some doubt; see the notes after the results.", "values": {"mean_charges_e": {"Sr": 1.57, "Yb": 1.9, "Ir": 1.43, "O": -1.31}, "charges_of_unlike_sites_e": {"Sr1": 1.49, "Sr2": 1.58, "Sr3": 1.58}, "mean_basin_volumes_Å3": {"Sr": 16.3, "Yb": 13.5, "Ir": 12.3, "O": 13.9}}, "structure": {"cell": {"a": 9.764, "c": 11.58}, "sites": [["Sr", "3a", 0, 0, 0], ["Sr", "9d", 0.3651, 0, 0], ["Sr", "9e", 0.6325, 0, 0.5], ["Yb", "3b", 0, 0, 0.5], ["Ir", "6c", 0, 0, 0.2561], ["O", "18f", 0.0246, 0.8445, 0.6358], ["O", "18f", 0.0247, 0.1827, 0.1523]], "relaxed_in": "r²SCAN", "starting_structure": "a guess, made by putting other elements into another crystal's structure, and relaxing or resizing it with learned potentials"}, "ground_state": {"method": "r²SCAN", "program": "our DFT code", "energy_above_hull_meV_per_atom": 8, "magnetic_order": "ferromagnetic"}, "notes_on_the_results": {"notes": ["The remaining notes are on the crystal's structure and ground state.", "The Ir ions lie on a symmetry axis and, by a rough count from the net moment, may have their d level partly filled. Uniform strains that split it led to no clearly lower state, but no run started from a Jahn–Teller distortion that alternates from ion to ion. So r²SCAN could have missed a gap that needs such a distortion, or an order of the orbitals or charges.", "The ground state's Fermi level lies about 0.5 eV below a gap of about 2.3 eV, with 2 holes between them for every 22 atoms.", "With an open 4f shell on Yb, the crystal may really have a gap: in our tests r²SCAN left none in NaYbS₂, to which HSE06 gave 2.2 eV."]}, "run_times": {"this_property": ["Our DFT code, r²SCAN single point with Bader charges (22 atoms, 8×8×8 k-mesh, spin-polarised): 6.5 min on 16 vCPUs (Intel Xeon)."]}}